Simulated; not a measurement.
{"formula": "BeO", "space_group": "P6_3mc", "property": "the electronic and static permittivities, Born charges and optical vibrations at Γ", "method": {"name": "the dielectric response, starting from the crystal as relaxed in r²SCAN+rVV10", "program": "our DFT code", "run_in": "r²SCAN+rVV10", "as_run": ["Our DFT code calculated the response to a field by perturbation theory in r²SCAN, and the vibrations at Γ from displacements in r²SCAN+rVV10, for the relaxed crystal."], "by_quantity": ["birefringence: r²SCAN, of the electrons alone, at long wavelengths; in size", "electronic permittivity: r²SCAN", "refractive index: r²SCAN, of the electrons alone, at long wavelengths"], "in_general": "Perturbation theory gives the electronic permittivity and, except in most magnets, the Born charges. Where it can't take the ground state's functional, another stands in. Harmonic vibrations give the ions' part. Against measurements, r²SCAN's electronic permittivity was typically 5% off (HSE06's 2%), at worst 31% high or 66% low, and the top frequency 3%. Across 120 crystals, r²SCAN's static permittivity was typically 4% off below 20, and 21% above. Our DFT code gives the electrons' response and force constants. A repeat uses VASP. Our own scripts take slopes where runs give only forces or Berry phases, impose symmetry and sum rules, find the modes, and apply Gonze and Lee's formulas."}, "notes": ["Our DFT code calculated the response to a field by perturbation theory in r²SCAN, and the vibrations at Γ from displacements in r²SCAN+rVV10, for the relaxed crystal."], "values": {"electronic_permittivity": "2.95 (in r²SCAN)", "static_permittivity": 6.9, "refractive_index": "1.717 (in r²SCAN)", "birefringence": "0.016 (in r²SCAN)", "lowest_optical_vibration_at_Γ_in_cm⁻¹": 339, "highest_vibration_at_Γ_without_the_longitudinal_shift_in_cm⁻¹": 900, "highest_vibration_at_Γ_with_the_longitudinal_shift_in_cm⁻¹": 1117}, "structure": {"cell": {"a": 2.687, "c": 4.364}, "sites": [["Be", "2b", "1/3", "2/3", 0], ["O", "2b", "1/3", "2/3", 0.3776]], "relaxed_in": "r²SCAN+rVV10", "starting_structure": "a measured one from the Crystallography Open Database"}, "notes_on_the_results": {"notes": ["Electronic permittivity ε∞, with the ions held: 2.93 in the plane of a and b and 2.98 along c, with a mean of 2.95. Well below the gap and above the vibrations, the mean gives a refractive index of 1.717, and the birefringence is 0.016, with the higher index for a field along c.", "Born charges in e, as means over directions: Be +1.83, O −1.83. For a shift and a field along c they are +1.86 and −1.86.", "Static permittivity, with the ions free and the cell held: 6.64 in the plane of a and b and 7.39 along c, with a mean of 6.89. Of the 3.94 that the ions add to the mean, 2.47 comes from the vibration at 742 cm⁻¹ (kinetic energy 64% Be and 36% O) and 1.47 from that at 702 cm⁻¹ (64% Be and 36% O). The polar vibrations' mean frequency, weighted by what each adds and taken over inverse squares, is 726 cm⁻¹.", "Optical vibrations at Γ, without the longitudinal shift, in cm⁻¹: 339 (×2), 702 (×2), 702*, 727, 742* (×2), 900. Those marked * are infrared-active. The lowest one's kinetic energy is 67% O and 33% Be, and the highest one's 94% Be. With the field that a long polar wave brings, the highest frequency in any direction is 1117 cm⁻¹, and that vibration's kinetic energy is 64% Be and 36% O."]}, "run_times": {"this_calculation": ["Our DFT code, r²SCAN+rVV10 finite-difference Γ-point phonons with their ground state (4 atoms, 486 k-points): 33 s on 4 vCPUs (Intel Xeon).", "Our DFT code, r²SCAN DFPT permittivity and Born charges with their ground state (4 atoms, 486 k-points): 11 s on 4 vCPUs (Intel Xeon).", "Together these used 2.9 vCPU-minutes."]}}